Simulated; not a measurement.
{"formula": "CoPd2Pt2", "space_group": "I4/mmm", "property": "surface energy and work function", "of": {"face": "(1 0 3)", "termination": "half a plane of Co, with Pt at 0.56 Å beneath it as cut"}, "method": {"name": "r²SCAN on a slab", "program": "dft", "known_error": "In our r²SCAN tests on four faces of Fe and Ni, work functions were 0.25 to 1.0 eV too low, and Fe's mean surface energy matched measurement; other magnets' are untested."}, "notes": ["The slab was started in the crystal's magnetic order, and no other was tried at the face.", "The surface stress is rough: in our test on one face of a metal, it went from 0.8 to 1.9 N/m with the mesh and the thickness.", "The moments are sizes, for each element's outermost atoms, however deep those lie. Each is within a sphere whose radius is about 0.4 of its atom's shortest bond, so a change in that bond at the face changes the value by that alone.", "The cut leaves half of one plane on each side, and a face that ends in a whole plane can have very different values.", "The slab is bare and stoichiometric. A learned potential (PET-OMat) chose its cut and starting positions, from which r²SCAN relaxed it. A reconstruction may have been missed, and no other thickness was tried.", "The values leave out spin–orbit coupling.", "The remaining notes are on the crystal's structure and ground state.", "r²SCAN can give a metal moments that are too large, or that the real one lacks, and can choose the wrong order."], "structure": {"cell": {"a": 2.717, "c": 19.456}, "sites": [["Co", "2a", 0, 0, 0], ["Pd", "4e", 0, 0, 0.1977], ["Pt", "4e", 0, 0, 0.4081]], "relaxed_in": "r²SCAN", "starting_structure": "a calculated one from the Alexandria database", "slab": {"atoms": 50, "thickness_A": 12.5, "surface_cell": {"a": 2.72, "b": 21.09, "gamma": 90.0}}}, "values": {"surface_energy_J_per_m2": 1.83, "work_function_eV": 5.01, "tensile_surface_stress_averaged_over_directions_N_per_m": 2.3, "outer_atoms_move_out_from_slab_middle_A": {"Co": -0.3}, "moment_within_spheres_of_topmost_atoms_μB": {"Co": 2.26, "Pt": 0.36}, "their_moment_within_spheres_in_the_crystal_μB": {"Co": 2.29, "Pt": 0.37}}, "ground_state": {"method": "r²SCAN", "program": "dft", "energy_above_hull_meV_per_atom": 0, "magnetic_order": "ferromagnetic"}, "notes_on_the_results": {"notes": ["The cut breaks 14.0 Co–Pt (2.62 Å), 14.0 Pd–Pd (2.72 to 2.80 Å), 14.0 Pd–Pt (2.82 Å), 7.0 Pt–Pt (2.72 Å) and 3.5 Co–Co (2.72 Å) bonds per nm², for the two new faces together.", "Another cut of this face gives 1.82 J/m²."]}, "run_times": {"this_property": ["The learned potential PET-OMat, first guess at the structure, which DFT may not use (5 atoms): 11 s on 4 vCPUs (AMD EPYC).", "The learned potential PET-OMat, screening and relaxations of candidate slabs, 4 runs (at most 96 atoms): from 22 s (1 face) to 3.8 min (14 faces) on 16 vCPUs (AMD EPYC), summing to 5.3 min.", "r²SCAN relaxation in a fixed cell, 5 runs (spin-polarised, cell with vacuum): from 24 s (10 atoms, 196 k-points, 4 steps) to 7.1 min (50 atoms, 28 k-points, 6 steps) on 16 vCPUs (Intel Xeon), summing to 26 min.", "r²SCAN single point, 9 runs (spin-polarised): from 21 s (10 atoms, 400 k-points, cell with vacuum) to 5.1 min (20 atoms, 120 k-points, cell with vacuum) on 16 vCPUs, summing to 18 min.", "r²SCAN single point (5 atoms, 2,800 k-points, spin-polarised): 3.0 min on 4 vCPUs (Intel Xeon).", "Together these used 13 vCPU-hours.", "These runs were for 5 cuts of its faces together."]}}